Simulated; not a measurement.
{"defect": "a vacancy of O", "passivant": "F", "place": "5.9 Å into the monoclinic HfO₂ from interface 1, monoclinic HfO₂(001) under amorphous SiO₂", "stack": "monoclinic HfO₂(001) on amorphous SiO₂", "series": ["the passivants of one O vacancy (at O52, a vacancy of O) in a stack of monoclinic HfO₂(001) on amorphous SiO₂, by the passivant", "F at the O vacancy of monoclinic HfO₂ in a stack of monoclinic HfO₂(001) on amorphous SiO₂, by its depth at interface 1, monoclinic HfO₂(001) under amorphous SiO₂"], "model": "The clean cell has 267 atoms and is 11.5 × 11.6 Å in the plane. It repeats 13 Å of monoclinic HfO₂ and 14 Å of amorphous SiO₂, with no vacuum. The periodic stack has 13 Å of monoclinic HfO₂(001), at its own lattice, and 14 Å of amorphous SiO₂, with two abrupt interfaces and no hydrogen. The glass was melted and quenched between the crystal's faces, with springs to keep the crystal whole, on the learned potential NEP89, and then annealed on the learned potential PET-MAD, while a restraint kept the layers from polarising along the normal. This one was chosen from 8 that r²SCAN relaxed, by their energies, gaps, built-in fields and odd coordinations. r²SCAN aged it by keeping whichever of 377 local disturbances lowered it, and relaxed its atoms and its period. It is one model of many possible local structures.", "method": "Plane-wave PAW DFT in our DFT code, with waves that fade out about a cutoff of 510 eV and end at 561, the one k-point (¼, ¼, ¼) and 0.01 eV of Gaussian smearing. The meta-GGA r²SCAN and the screened hybrid HSE06 each relaxed all the atoms, at a fixed lattice. The learned potential PET-MAD, which knows no charge, relaxed 36 starts of the bare defect and 44 with the passivant, and proposed their forms. Rough neutral single points, and then the relaxed states' orbitals, suggested which charges could be stable with the Fermi level between about -0.2 and 5.9 eV on HSE06's scale below. No charge past ±4 was tried, nor past ±2 in a cell that differs from the clean one only by an O atom or an added H. r²SCAN relaxed the likeliest forms, and any that were built by rule, with the charge +2, +1, 0, −1 or −2 when bare and +1, 0 or −1 with the passivant. In each charge that the bare defect or the passivated one held, it also relaxed any new form among the lowest two that another learned potential found from those forms and 32 or more distortions. For the bare and the passivated defect that search had two rounds, whose starts and forms are counted together, repeats included. The second had more and other distortions, and handed up to twice as many forms to r²SCAN. HSE06 relaxed the lowest of them, and further starts. Each charge's lowest state was then solved again with a free spin and a search for lower electronic states. A charge counts only if it stays at the defect, and its periodic images are removed by this study's own solution of Komsa and Pasquarello's model for layered dielectrics. The single points are only of the charges that HSE06 holds. So small a cell can't show a shallow level. A layer's band edges are calculated apart, in the same functional on a k-mesh, and lined up by the potential at its inner atoms. They are the bulk material's, and lack a thin layer's confinement, though a monolayer's are those of the lone sheet. A crystal's have r²SCAN's shift from spin–orbit coupling, which nothing else has, and a glass's lie in the tails of its bands. No energy has vibrations or temperature.", "known_errors": "Against 10 measured activation energies of H₂'s reaction with dangling bonds and of the H's loss, with zero-point terms, HSE06 was 0.35 eV off on average (16% of their size). That missed our marks, but beat predicting no change between like cases. The others' mean misses were: HISS 0.36 eV (17%), r²SCAN 0.39 eV (18%). At the Si and Ge of a channel, its barriers counted from H₂ in the gas were on average 0.33 eV too low (21%), and its energies to free an H atom 0.48 eV too high (18%). Some of the measured barriers count from H₂ dissolved in the oxide, which could move that first error by 0.1 eV (6%) either way. Those are all in Si, SiGe, SiC or SiO₂, and no other material's, passivant's or step's energy was checked. r²SCAN's anharmonic X–H stretches were on average 2.6% from 12 measured ones, some of them on free surfaces. That failed our check, as it did no better between like cases than predicting no change. Against 10 measured levels of dangling bonds at Si and SiC under SiO₂, HSE06 was 0.58 eV off on average (28% of the gap). That failed our check, as it did no better between like cases than predicting no change. On Si its +1/0 levels were on average 0.31 eV too low (28%), and its 0/−1 levels 0.13 eV too high (12%). On SiC those of a C adatom over a second-layer C, which may not be the measured centre, were 2.01 eV too high (62%). Against 46 measured levels of main-group defects in bulk crystals, placed in the middle of such stacks' channels, HSE06 gave a value for 43, and was 0.13 eV off on average (7% of the gap). That missed our marks, but beat predicting no change between like cases. Against 24 measured levels of transition metals placed likewise, HSE06 was 0.18 eV off on average (13% of the gap). That passed our check. Against 9 measured levels in insulators, which are less surely assigned, HSE06 gave a value for 7, and was 0.54 eV off on average (8% of the insulator's calculated gap), mostly too low. That missed our marks, but beat predicting no change between like cases. Against 36 measured valence offsets at insulators, HSE06 was 0.73 eV off on average (36% of their size), mostly too low. That missed our marks, but beat predicting no change between like cases. HSE06's isotropic hyperfine couplings were a median of 22% from 9 measured ones. That missed our marks, but beat predicting no change between like cases. This stack's HSE06 barrier for holes from monoclinic HfO₂ into amorphous SiO₂, as a mean over its interfaces, is 0.44 eV (43%) under the median of 2 laboratories' measurements. A 4×4 k-mesh moved r²SCAN's formation energies of seven defects by up to 0.03 eV (about 1%) in a stack on Si that is 12 Å wide, and a Si vacancy's by 0.18 eV (about 5%) in one of 11 Å. The search for forms had one round unless the method says two, and it can miss a lower one, above all in a glass. After one round, a harder search put some charge over 0.1 eV lower in r²SCAN in 18 of 70 random defects, by 0.55 eV on average (19% of those formation energies) and up to 1.3. After two, a third round did so in 8 of 50 others, by 0.47 eV on average (23% of those formation energies) and up to 1.0. A state with fewer than two unpaired electrons had our DFT code's light search for lower electronic states, and its standard one lowered none of 180 such states. In 139 defects, VASP's r²SCAN levels on the same structures differed by 0.02 eV on average (0.8% of the first layer's HSE06 gap). In 73 cases drawn at random, a wider search from another seed found a passivated form over 0.1 eV lower in r²SCAN for 21, by up to 3.44 eV (74% of its binding energy). In 69 cases, VASP's r²SCAN binding energy on the same structures differed by 0.03 eV on average (0.5%).", "notes": ["The lone interstitial: In HSE06's charge −1 it brings the new bonds Hf23–F268, Hf33–F268 and Hf36–F268. Charge +2 and +1 is lower in part of the gap, with holes in a new bond between two of the stack's anions beside the F."], "conventions": "Edges, levels and orbitals count from each functional's own valence edge of monoclinic HfO₂, where that layer comes nearest to the bare defect, though a lone interstitial inside that layer counts from the edge at its own place. A built-in field makes that edge vary with depth, which moves any energy that changes the charge. A binding energy is what it takes to remove the passivant, and a reaction energy is negative where passivation gives energy off. An energy at an edge or at mid-gap has the Fermi level there in monoclinic HfO₂, and each defect in its lowest held charge. Atoms keep their numbers in the clean stack, added ones follow those, and z runs across the layers. Each near atom is at its periodic image nearest the defect, so a bond may cross the cell's edge. An IAO charge is an atom's charge in our DFT code's intrinsic atomic orbitals.", "band_edges_eV": {"HSE06": {"monoclinic HfO₂": {"valence": 0.0, "conduction": 5.68}, "amorphous SiO₂": {"valence": -0.56, "conduction": 6.91}}, "HISS": {"monoclinic HfO₂": {"valence": 0.0, "conduction": 6.51}, "amorphous SiO₂": {"valence": -0.64, "conduction": 7.9}}, "TASK": {"monoclinic HfO₂": {"valence": 0.0, "conduction": 5.51}, "amorphous SiO₂": {"valence": -0.49, "conduction": 8.01}}, "r²SCAN": {"monoclinic HfO₂": {"valence": 0.0, "conduction": 4.58}, "amorphous SiO₂": {"valence": -0.47, "conduction": 5.9}}, "G₀W₀ from HSE06, in the bulk crystal, on HSE06's scale, with no like correction to the defect's levels": {"known_error": "G₀W₀'s edges aren't shown to be better than the hybrids'. It has no vertex terms or vibrations, its gap of Si is 1.41 eV, or 26% over the 1.12 measured at room temperature, and a start from r²SCAN made seven crystals' gaps 6 to 15% narrower.", "monoclinic HfO₂": {"valence": -0.84, "conduction": 5.76}}}, "binding_energy_eV": {"against a free F atom": {"with both in charge +1": {"HSE06": 6.98, "HISS": 7.22, "r²SCAN": 7.3}, "with both in charge 0": {"HSE06": 5.58, "HISS": 5.7, "r²SCAN": 6.04}, "with both in charge −1": {"HSE06": 5.45, "HISS": 5.53, "r²SCAN": 5.89}, "at the valence edge": {"HSE06": 3.41, "HISS": 3.08, "r²SCAN": 4.5}, "at mid-gap": {"HSE06": 6.25, "HISS": 6.34, "r²SCAN": 6.79}, "at the conduction edge": {"HSE06": 5.33, "HISS": 5.4, "r²SCAN": 6.03}}, "against interstitial F, as found at one place 3.4 Å into the monoclinic HfO₂": {"at the valence edge, with that as the fluoride ion": {"HSE06": 4.07, "r²SCAN": 4.0}, "at mid-gap, with that as the fluoride ion": {"HSE06": 4.07, "r²SCAN": 4.0}, "at the conduction edge, with that as the fluoride ion": {"HSE06": 0.31, "r²SCAN": 0.95}, "at the valence edge, with that in its lowest charge, which in HSE06 is +2": {"HSE06": -1.59, "r²SCAN": 0.83}}}, "reaction_energy_at_mid-gap_eV": {"exchanging atoms with F₂ molecules": {"HSE06": -5.47, "HISS": -5.69, "r²SCAN": -5.93}, "from HF, giving off 1/2 H₂": {"HSE06": -2.57, "HISS": -2.65, "r²SCAN": -3.12}}, "effect on the gap of monoclinic HfO₂": {"bare, it has a deep level in the gap; with the passivant, it has a deep level in the gap": ["HSE06", "HISS", "TASK"], "bare, it has a deep level in the gap; with the passivant, it has the charge +1 across the gap, as a fixed charge or an ionised donor": ["r²SCAN"]}, "lowest_held_charges_as_the_Fermi_level_rises_through_that_gap": {"bare": {"HSE06": ["+2", "+1", "0", "−1", "−2"], "HISS": ["+2", "+1", "0", "−1", "−2"], "TASK": ["+2", "+1", "0", "−1", "−2"], "r²SCAN": ["+2", "+1", "0", "−1"]}, "passivated": {"HSE06": ["+1", "0", "−1"], "HISS": ["+1", "0", "−1"], "TASK": ["+1", "0", "−1"], "r²SCAN": ["+1"]}}, "charge_transition_levels_eV": {"bare": {"+2/+1": {"HSE06": 3.57, "HISS": 4.14, "TASK": 3.26, "r²SCAN": 2.8}, "+1/0": {"HSE06": 4.05, "HISS": 4.69, "TASK": 3.75, "r²SCAN": 3.33}, "0/−1": {"HSE06": 5.43, "HISS": 6.19, "TASK": 5.12, "r²SCAN": 4.57}, "−1/−2": {"HSE06": 5.56, "HISS": 6.38, "TASK": 5.19, "r²SCAN": 4.73}}, "passivated": {"+1/0": {"HSE06": 5.45, "HISS": 6.2, "TASK": 5.17, "r²SCAN": 4.59}, "0/−1": {"HSE06": 5.56, "HISS": 6.36, "TASK": 5.31, "r²SCAN": 4.72}}}, "agreement_of_the_functionals": {"spread_of_the_binding_energy_at_mid-gap": "0.54 eV, or 9% of HSE06's binding energy", "all_give_the_reaction_with_the_elements_one_sign": true}, "bare_at_mid-gap_in_HSE06": [{"charge": "+2", "net_spin_moment_mu_B": 0, "atoms": [{"atom": "Hf23", "bonds_angstrom": {"O59": 2.033, "O77": 2.042, "O82": 2.058, "O61": 2.095, "O69": 2.12, "O79": 2.155}, "iao_charge": 1.53, "iao_charge_in_the_clean_stack": 1.55}, {"atom": "Hf27", "bonds_angstrom": {"O67": 2.005, "O53": 2.022, "O64": 2.102, "O74": 2.114, "O89": 2.158, "O73": 2.186}, "iao_charge": 1.53, "iao_charge_in_the_clean_stack": 1.55}, {"atom": "Hf33", "bonds_angstrom": {"O92": 2.022, "O89": 2.038, "O108": 2.046, "O79": 2.126, "O114": 2.13, "O70": 2.157}, "iao_charge": 1.53, "iao_charge_in_the_clean_stack": 1.54}], "distances_across_the_defect_angstrom": {"Hf27–Hf33": 3.6, "Hf23–Hf33": 3.89, "Hf23–Hf27": 4.4}, "largest_move_of_a_host_atom_angstrom": {"within 5 Å": 0.39, "beyond": 0.16}, "localised_orbitals": [{"eV": 4.58, "spin": "both", "filling": 0.0, "share_on_the_near_atoms": 0.84, "largest_shares": {"Hf27": 0.26, "Hf33": 0.13, "O79": 0.09, "Hf23": 0.08}}], "included_correction_for_periodic_images_eV": 0.08}], "passivated_in_HSE06": [{"charge": "+1", "net_spin_moment_mu_B": 0, "atoms": [{"atom": "F268", "bonds_angstrom": {"Hf27": 2.147, "Hf23": 2.221, "Hf33": 2.3}, "bond_angles_degrees": [102.5, 109.7, 147.4], "iao_charge": -0.47}], "new_bonds_angstrom": {"Hf23–F268": 2.22, "Hf27–F268": 2.15, "Hf33–F268": 2.3}, "largest_move_of_a_host_atom_angstrom": {"within 5 Å": 0.16, "beyond": 0.07}, "included_correction_for_periodic_images_eV": 0.02, "near_atoms_angstrom": {"F268": [0.04, 0.03, 0.01], "Hf27": [1.04, -1.85, -0.28], "Hf23": [-0.49, 2.02, -0.83], "Hf33": [-1.12, -0.32, 1.97], "O79": [-1.84, 1.4, 0.85], "O89": [-0.05, -2.04, 1.6], "O82": [-0.09, 0.92, -2.55], "O92": [0.63, 0.47, 2.62], "O53": [-0.76, -2.45, -1.01], "O64": [2.21, -0.73, -1.67], "O59": [1.53, 2.19, -1.11], "O73": [2.59, -0.9, 0.97], "O70": [-2.7, -1.11, 0.72], "O69": [-2.38, 1.66, -1.72], "Hf36": [2.64, 0.74, 2.31], "O61": [-0.41, 3.56, 0.6], "O88": [2.22, 2.55, 1.47]}}, {"charge": "0", "net_spin_moment_mu_B": 1, "atoms": [{"atom": "F268", "bonds_angstrom": {"Hf27": 2.211, "Hf23": 2.215, "Hf33": 2.266}, "bond_angles_degrees": [101.2, 109.7, 149.0], "iao_charge": -0.48}, {"atom": "Hf27", "bonds_angstrom": {"O53": 2.068, "O67": 2.115, "O89": 2.137, "O74": 2.183, "F268": 2.211, "O64": 2.223, "O73": 2.265}, "iao_charge": 1.37, "iao_charge_in_the_clean_stack": 1.55}], "new_bonds_angstrom": {"Hf23–F268": 2.21, "Hf27–F268": 2.21, "Hf33–F268": 2.27}, "largest_move_of_a_host_atom_angstrom": {"within 5 Å": 0.22, "beyond": 0.09}, "hirshfeld_spins": {"Hf27": 0.32, "Hf22": 0.22, "Hf37": 0.08, "O67": 0.05}, "hyperfine_couplings_MHz": [{"atom": "F268", "isotope": "F-19", "isotropic": 23.6, "principal_values": [16.9, 18.2, 35.8]}, {"atom": "Hf22", "isotope": "Hf-177", "isotropic": -21.7, "principal_values": [-30.4, -26.0, -8.6]}, {"atom": "Hf27", "isotope": "Hf-177", "isotropic": -17.0, "principal_values": [-27.9, -22.0, -1.2]}, {"atom": "Hf31", "isotope": "Hf-177", "isotropic": 19.4, "principal_values": [17.8, 20.1, 20.3]}], "localised_orbitals": [{"eV": 4.74, "spin": "up", "filling": 1.0, "share_on_the_near_atoms": 0.41, "largest_shares": {"Hf27": 0.26, "Hf22": 0.17, "O67": 0.1, "O53": 0.06}}], "included_correction_for_periodic_images_eV": 0.0}, {"charge": "−1", "net_spin_moment_mu_B": 0, "atoms": [{"atom": "F268", "bonds_angstrom": {"Hf23": 2.188, "Hf27": 2.256, "Hf33": 2.261}, "bond_angles_degrees": [99.4, 109.9, 150.3], "iao_charge": -0.48}], "new_bonds_angstrom": {"Hf23–F268": 2.19, "Hf27–F268": 2.26, "Hf33–F268": 2.26}, "largest_move_of_a_host_atom_angstrom": {"within 5 Å": 0.34, "beyond": 0.16}, "localised_orbitals": [{"eV": 4.89, "spin": "both", "filling": 1.0, "share_on_the_near_atoms": 0.35, "largest_shares": {"Hf27": 0.22, "Hf37": 0.15, "Hf22": 0.14, "O67": 0.09}}], "included_correction_for_periodic_images_eV": 0.01}], "run_times": ["r²SCAN relaxation in our DFT code, 38 runs (266 to 268 atoms): 128 to 2,456 s each on 16 vCPUs (AMD EPYC, AMD EPYC 9755, AMD EPYC 9R45, Intel Xeon, Intel Xeon 6975P-C).", "search of the defect's forms with the learned potential PET-MAD, 6 runs (266 to 268 atoms): 100 to 310 s each on 16 vCPUs (AMD EPYC, Intel Xeon).", "r²SCAN single point with a search for lower states in our DFT code, 13 runs (266 to 268 atoms): 170 to 717 s each on 32 vCPUs (AMD EPYC, AMD EPYC 9755, Intel Xeon).", "r²SCAN rough single points on the proposed forms in our DFT code, 11 runs (266 to 268 atoms): 84 to 380 s each on 16 vCPUs (AMD EPYC, AMD EPYC 9R45, Intel Xeon, Intel Xeon 6975P-C).", "relaxations with a learned potential, and not DFT, 24 runs (266 to 268 atoms): 4 to 29 s each on one shared H100.", "HSE06 relaxation in our DFT code, 10 runs (267 to 268 atoms): 304 to 2,049 s each on 32 vCPUs (AMD EPYC, AMD EPYC 9755, Intel Xeon).", "HSE06 single point with a search for lower states in our DFT code, 6 runs (266 to 267 atoms): 58 to 76 s each on one H200.", "HSE06 relaxation in our DFT code, 5 runs (266 atoms): 22 to 47 s each on one H200.", "HISS single point with a search for lower states in our DFT code, 6 runs (266 to 267 atoms): 78 to 118 s each on one H200.", "TASK single point with a search for lower states in our DFT code, 8 runs (266 to 267 atoms): 196 to 1,435 s each on 32 vCPUs (AMD EPYC, Intel Xeon).", "TASK single point with a search for lower states in our DFT code (267 atoms): 20 s on one H200.", "HSE06 single point with a search for lower states in our DFT code, 3 runs (267 atoms): 1,246 to 2,234 s each on 32 vCPUs (AMD EPYC).", "HISS single point with a search for lower states in our DFT code, 2 runs (267 atoms): 1,599 to 3,318 s each on 32 vCPUs (AMD EPYC, Intel Xeon).", "HISS single point with a search for lower states in our DFT code, which needed a larger machine: 4,596 s on 32 vCPUs (Intel Xeon).", "HISS single point with a search for lower states in our DFT code (267 atoms): 167 s on one H100.", "HSE06 relaxation in our DFT code (268 atoms): 64 s on one H100.", "HSE06 single point with a search for lower states in our DFT code, 4 runs (268 atoms): 61 to 65 s each on one H100.", "r²SCAN relaxation in our DFT code (267 atoms): 19 s on one H100."]}